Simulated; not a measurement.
{"formula": "SrF2", "space_group": "Fm-3m", "property": "relaxed structure and ground state", "method": {"name": "PBE", "program": "dft", "in_general": "The crystal is relaxed with density functional theory in a plane-wave PAW code, using PBE, a GGA functional, with spin. DFT starts from a learned potential's guess (PET-MAD or PET-OMat) where that lies near the starting structure, and from the starting structure too where the guess goes far. A few collinear magnetic orders are tried wherever a moment survives, and the relaxation keeps the starting symmetry unless such an order lowers it. All this is at 0 K, for perfectly ordered crystals, without zero-point energy, spin–orbit coupling, a Hubbard U or long-range dispersion forces."}, "values": {"volume_Å3_per_atom": 16.75, "density_g_per_cm3": 4.15, "formation_energy_eV_per_atom": -3.93, "band_gap_eV": 6.78, "least_direct_gap_eV": 6.89, "magnetic_order": "none"}, "structure": {"cell": {"a": 5.857}, "sites": [["Sr", "4a", 0, 0, 0], ["F", "8c", 0.25, 0.25, 0.25]], "relaxed_in": "PBE", "starting_structure": "a measured one from the Crystallography Open Database", "before_relaxation": {"space_group": "Fm-3m", "cell": {"a": 5.8}, "sites": [["Sr", "4a", 0, 0, 0], ["F", "8c", 0.25, 0.25, 0.25]]}}, "measured": ["Measured at an unlisted temperature: a = 5.800 Å (Wyckoff, Crystal Structures, volume 1, 1963; COD 9009043). The relaxed volume is 3.0% larger."], "notes_on_the_results": {"notes": ["Relaxed SrF₂: space group Fm-3m, 3 atoms in the primitive cell, 16.75 Å³ per atom, 4.15 g/cm³", "Neighbours: Sr has 8 F at 2.54 Å [SrF₈ cube]. F has 4 Sr at 2.54 Å.", "Formation energy: −3.930 eV per atom, from fcc Sr (space group Fm-3m) and F₂ molecules.", "Magnetism: no moments survive from a start with parallel spins.", "Band gap (PBE): 6.78 eV, indirect, from X to Γ. The least direct gap is 6.89 eV, at Γ."]}, "run_times": {"this_calculation": ["PBE single point, 2 runs (3 atoms): 2 s (9×9×9 k-mesh) and 3 s (6×6×6 k-mesh, spin-polarised) on 4 vCPUs (Intel Xeon).", "PBE relaxation (3 atoms, 6×6×6 k-mesh, 5 steps): 8 s on 4 vCPUs (Intel Xeon).", "PBE single point with band energies, 2 runs (3 atoms, 6×6×6 k-mesh): 1 s (bands at 46 k-points) and 1 s (bands at 6 k-points) on 4 vCPUs (Intel Xeon).", "Together these used 60 vCPU-seconds."]}}